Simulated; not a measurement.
{"formula": "Ba2In6Ga3", "space_group": "P-62m", "property": "electric field gradients and quadrupole couplings", "method": {"name": "r²SCAN", "program": "dft", "known_error": "In our tests on 74 crystals, 83 quadrupole couplings of various elements lay typically 10% from the measured ones, and within 25% four times in five, though small ones can be far off."}, "notes": ["The gradients are for atoms at rest. Vzz is the tensor's principal value of largest size. A coupling is the size of eQVzz/h, for the isotope's tabulated quadrupole moment Q (Stone, IAEA, INDC(NDS)-0833, 2021). A site's number counts its element's sites in the structure's order.", "Spin–orbit coupling is left out, which can move the gradients at and beside In. In our tests it moved some heavy elements' by next to nothing, and Bi's in Bi₂Se₃ by over half.", "At Ba, In1 and In2, a coarser mesh of k-points may change the gradient by up to a quarter, or by 0.04 × 10²¹ V/m² where it is small."], "caution": "Some of these results are doubtful; see the notes after them.", "values": {"sites": {"Ba": {"Vzz_1e21_V_per_m2": 0.96, "asymmetry": 0.0, "isotope": "137Ba", "quadrupole_coupling_size_MHz": 5.48, "highest_NQR_line_MHz": 2.74}, "In1": {"Vzz_1e21_V_per_m2": -8.54, "asymmetry": 0.08, "isotope": "115In", "quadrupole_coupling_size_MHz": 159, "highest_NQR_line_MHz": 26.5}, "In2": {"Vzz_1e21_V_per_m2": 9.53, "asymmetry": 0.88, "isotope": "115In", "quadrupole_coupling_size_MHz": 178, "highest_NQR_line_MHz": 27.7}, "Ga": {"Vzz_1e21_V_per_m2": -0.96, "asymmetry": 0.77, "Vzz_axis": "at right angles to c (towards a neighbouring In)", "isotope": "69Ga", "quadrupole_coupling_size_MHz": 3.97, "highest_NQR_line_MHz": 2.17}}}, "structure": {"cell": {"a": 8.412, "c": 4.98}, "sites": [["Ba", "2c", "1/3", "2/3", 0], ["In", "3f", 0.2018, 0, 0], ["In", "3g", 0.6915, 0, 0.5], ["Ga", "3g", 0.3598, 0, 0.5]], "relaxed_in": "r²SCAN", "starting_structure": "a calculated one from the Alexandria database"}, "ground_state": {"method": "r²SCAN", "program": "dft", "energy_above_hull_meV_per_atom": 64, "magnetic_order": "none"}, "notes_on_the_results": {"notes": ["At Ga, a coarser mesh of k-points changes the gradient by 11%.", "By Löwdin's projections, Ga's p orbital along the axis of Vzz holds 0.76 electrons, and the two across it 0.73 each on average. These counts move charge from anions to cations, so they compare only between sites with like neighbours, and to about 0.03 electron. In our tests an imbalance of under 0.2 electron followed the gradient poorly.", "Where the asymmetry is near 1, Vzz's sign and axis say little."]}, "run_times": {"this_property": ["r²SCAN single point with electric field gradients (11 atoms, 832 k-points): 15 s on 16 vCPUs (AMD EPYC).", "r²SCAN single point with electric field gradients (11 atoms, 360 k-points): 39 s on 4 vCPUs (AMD EPYC).", "r²SCAN single point (11 atoms, 360 k-points): 48 s on 4 vCPUs (AMD EPYC).", "Together these used 9.8 vCPU-minutes."]}}